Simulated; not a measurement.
{"formula": "HfSe2IBr", "space_group": "P-1", "property": "Bader charges", "method": {"name": "r²SCAN+rVV10, with Bader's analysis of the density", "program": "our DFT code", "known_error": "In our tests on over 100 crystals, our DFT code's and VASP's mean charges of an element differed by 0.01 e in the median, and by about 0.3 e at most, in perchlorates, where our DFT code's match a calculation with all the electrons."}, "notes": ["A Bader charge is not an oxidation state: in a salt it's usually smaller, and in an alloy it also counts how the atoms share the space.", "Our own script averages the atoms' charges, and gives any maximum of the density on a bond between two like atoms of a non-metal or metalloid to those atoms.", "The values leave out spin–orbit coupling.", "The remaining notes are on the crystal's structure and ground state.", "The gap in r²SCAN+rVV10 is typically 20 to 30% too narrow, by our tests."], "values": {"mean_charges_e": {"Hf": 2.05, "Se": -0.45, "I": -0.53, "Br": -0.63}, "mean_basin_volumes_Å3": {"Hf": 13.1, "Se": 29.6, "I": 42.6, "Br": 32.6}}, "structure": {"cell": {"a": 7.008, "b": 7.079, "c": 7.386, "alpha": 67.86, "beta": 71.4, "gamma": 62.21}, "sites": [["Hf", "2i", 0.1285, 0.2249, 0.5], ["Se", "2i", 0.0543, 0.5936, 0.1828], ["Se", "2i", 0.2573, 0.4642, 0.6146], ["I", "2i", 0.42, 0.8381, 0.7586], ["Br", "2i", 0.1563, 0.9893, 0.2726]], "relaxed_in": "r²SCAN+rVV10", "starting_structure": "a calculated one from the Open Quantum Materials Database"}, "ground_state": {"method": "r²SCAN+rVV10", "program": "our DFT code", "energy_above_hull_meV_per_atom": 17, "magnetic_order": "none"}, "run_times": {"this_property": ["Our DFT code, r²SCAN+rVV10 single point with Bader charges (10 atoms, 150 k-points): 22 s on 16 vCPUs (Intel Xeon)."]}}